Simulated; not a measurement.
{"formula": "ZrO2", "space_group": "P4_2/nmc", "property": "large polarons", "method": {"name": "r²SCAN, by Fröhlich's model and Feynman's solution of it, from the band masses, the Born charges and the vibrations at Γ", "program": "dft", "known_error": "In our tests on six simple semiconductors and halides, the electrons' coupling lay within 20% of the value that follows from measurements in five (listed by Devreese, arXiv:cond-mat/0004497) and was half of it in CuCl (whose measured phonon we took from memory), and holes, edges of d or f bands and compounds of Pb, Bi or Po weren't tested."}, "notes": ["Masses are in electron masses, at the polar phonons' energy from each band edge, and α is the Fröhlich coupling. The model leaves out short-range forces, which can trap a carrier whatever its α.", "Here k is in the reciprocal vectors of the cell that is given.", "The remaining notes are on the crystal's structure and ground state.", "The gap in r²SCAN is typically 20 to 30% too narrow, by our tests."], "values": {"electron_frohlich_coupling": 2.49, "electron_polaron_binding_meV": 175, "electron_polaron_mass_m_e": 1.5, "hole_frohlich_coupling": null, "hole_polaron_binding_meV": null, "hole_polaron_mass_m_e": null, "mean_longitudinal_polar_phonon_meV": 68}, "structure": {"origin_choice": 2, "cell": {"a": 3.601, "c": 5.228}, "sites": [["Zr", "2a", 0.75, 0.25, 0.75], ["O", "4d", 0.25, 0.25, 0.0532]], "relaxed_in": "r²SCAN", "starting_structure": "a calculated one from the Materials Project"}, "ground_state": {"method": "r²SCAN", "program": "dft", "energy_above_hull_meV_per_atom": 27, "magnetic_order": "none"}, "notes_on_the_results": {"notes": ["ε∞ is 5.07 and ε₀ is 55.9, and 1/ε∞ − 1/ε₀, as a mean over directions, is 0.177. The longitudinal polar modes that screen most lie between 26 and 92 meV. One mean stands for them only roughly.", "Electrons, at Γ: the conductivity mass is 0.86, and α uses ⟨√m⟩² = 0.93. Summed over the polar modes, α is 2.49, and with a mean phonon of 68 meV the length √(ħ/2mω) is 7.7 Å. The polaron is bound by 175 meV, and its mass is 1.5. With the band's anisotropy, the coupling is taken to add to the polaron's mass as α = 2.76 would in a round band. By direction and band, the masses run from about 0.65 to 2.2 or more, so one mass stands for them only roughly.", "Holes, at a point near k = (0.23, 0.23, 0): the conductivity mass is 1.7, and α uses ⟨√m⟩² = 2.1. Summed over the polar modes, α is 3.73, and with a mean phonon of 68 meV the length √(ħ/2mω) is 5.2 Å. The polaron is bound by 268 meV, and its mass is 6.5. With the band's anisotropy, the coupling is taken to add to the polaron's mass as α = 4.99 would in a round band. By direction and band, the masses run from about 0.72 to 7.3 or more, so one mass stands for them only roughly. So heavy a carrier, with so short a length, may really be a small polaron, which this model doesn't describe. None of these numbers for the holes counts as a value, since in r²SCAN another valley, or a flat stretch of the band, lies within 0.05 eV of their edge, and the model leaves that out.", "The remaining notes are on the crystal's structure and ground state.", "The crystal lies 27 meV per atom above another structure of this formula, a measured one (COD 2300296) in space group P2_1/c."]}, "run_times": {"this_property": ["r²SCAN DFPT Γ-point phonons, permittivity and Born charges with their ground state (6 atoms, 150 k-points, 600-point k-mesh for the field's response in a reduced basis): 2.9 min on 4 vCPUs (AMD EPYC).", "r²SCAN single point with band energies, 5 runs (6 atoms, 150 k-points): from 4 s (bands at 49 k-points) to 7 s (bands at 18 k-points) on 4 vCPUs (Intel Xeon), summing to 28 s.", "Together these used 13 vCPU-minutes."]}}